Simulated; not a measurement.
{"formula": "LiIrCl6", "space_group": "C2", "property": "magnetic ordering temperature, exchange couplings and magnons", "method": {"name": "r²SCAN linear response, with a classical Monte Carlo", "program": "The DFT code and UppASD 6.0.2"}, "notes": ["These values belong to the calculated collinear order, which may well not be the real one, and another order would have others.", "The spins are turned slightly, with all the electrons free to relax, and the energy is mapped on E = −Σ J e·e over pairs of unit vectors, so a positive J favours parallel spins.", "The Curie–Weiss temperature is much rougher than an ordering temperature, and can have the wrong sign where couplings compete.", "A coupling's neighbours are the number of such pairs that an atom of its first site has, on average.", "An element's sites are numbered as they come in the structure.", "The values leave out spin–orbit coupling.", "The remaining notes are on the crystal's structure and ground state.", "Without a U, r²SCAN+rVV10 can turn an insulating oxide or halide with moments into a metal.", "The magnetic orders were compared without spin–orbit coupling, which is strong on Ir, and can change which is lowest.", "r²SCAN+rVV10 can give a metal moments that are too large, or that the real one lacks, and can choose the wrong order."], "caution": "Some of these results are doubtful; see the notes after them.", "structure": {"cell": {"a": 6.044, "b": 10.48, "c": 5.934, "beta": 109.95}, "sites": [["Li", "2a", 0, 0, 0], ["Ir", "2a", 0, 0.331, 0], ["Cl", "4c", 0.2331, 0.3321, 0.7648], ["Cl", "4c", 0.2321, 0.1751, 0.2417], ["Cl", "4c", 0.2366, 0.4859, 0.2405]], "relaxed_in": "r²SCAN+rVV10", "starting_structure": "a guess, made by putting other elements into another crystal's structure, and relaxing or resizing it with learned potentials"}, "values": {"neel_temperature_K": 148, "mean_field_temperature_K": 198, "curie_weiss_temperature_K": 124, "model_keeps_the_order": true, "magnon_bandwidth_meV": 81, "fastest_magnon_speed_km_per_s": 15, "slowest_magnon_speed_km_per_s": 9.7, "mean_spins_with_what_they_induce_μB": {"Ir": 1.85}, "chief_couplings": [{"pair": "Ir–Ir", "distance_Å": 5.93, "neighbours": 2, "spins": "opposed", "J_meV": -0.89}, {"pair": "Ir–Ir", "distance_Å": 6.05, "neighbours": 6, "spins": "parallel", "J_meV": 7.1}, {"pair": "Ir–Ir", "distance_Å": 6.88, "neighbours": 2, "spins": "opposed", "J_meV": -0.56}, {"pair": "Ir–Ir", "distance_Å": 7.72, "neighbours": 4, "spins": "opposed", "J_meV": -1.06}, {"pair": "Ir–Ir", "distance_Å": 9.17, "neighbours": 4, "spins": "opposed", "J_meV": -0.57}, {"pair": "Ir–Ir", "distance_Å": 10.47, "neighbours": 6, "spins": "parallel", "J_meV": -0.3}]}, "ground_state": {"method": "r²SCAN+rVV10", "program": "dft", "energy_above_hull_meV_per_atom": 10, "magnetic_order": "antiferromagnetic"}, "notes_on_the_results": {"notes": ["An oxide or a halide without a gap is often a false metal, whose couplings can be far from the real crystal's.", "In this calculation it is a metal. The moments on Cl1 (0.15 μB), Cl2 (0.14 μB) and Cl3 (0.14 μB) count as induced, and not as spins. Induced moments are by Hirshfeld's partitioning.", "All of one atom's couplings add up to: Ir +51.2 meV. In such a sum each counts as positive where it favours this order. The model fades them out between 12 and 24 Å, and each sum is of the faded ones, though the chief couplings are given whole. In the model, parallel spins lie 9.5 meV per spin above this order, with the structure held.", "In the model this order is stable against every small turn, so no spiral, canting or other order lies lower.", "The magnons are from linear spin-wave theory without anisotropy. The higher magnons would be broadened by the electrons' spin flips.", "The response is on a k-mesh of 320 points, with a smearing of 0.1 eV. The DFT code warned that this smearing is too wide for a gap on that mesh, so the couplings may be far from those at 0 K.", "A metal's distant couplings converge slowly. In our test on 142 metals of up to 16 atoms, by the force theorem, a k-mesh 1.5 times as fine, with the couplings faded out by 36 Å, changed the mean-field temperature by a median 1%. It changed those stiffnesses and magnon speeds that we would give as values by a median 3%, and one in ten by over 14%, and it reversed the order's stability against small turns in 9 of the metals.", "The remaining notes are on the crystal's structure and ground state.", "The gap with spin–orbit coupling isn't given, since it didn't pass our checks.", "By the formula's charges, its Ir has four 5d electrons, and in an octahedron spin–orbit coupling usually leaves such an ion with no moment (J = 0). So the real crystal may well have no moments on Ir, and no order of them. In our tests K₂OsBr₆ and Ba₂YIrO₆ kept their moments even with the coupling, though both are really non-magnetic (Warzanowski et al., doi:10.1103/PhysRevB.108.125120, 2023; and Hammerath et al., arXiv:1707.06027, 2017)."]}, "run_times": {"this_property": ["r²SCAN single point (16 atoms, 50 k-points, spin-polarised, light settings): 11 s on 16 vCPUs (Intel Xeon).", "r²SCAN single point with exchange couplings (16 atoms, 320 k-points, spin-polarised): 11 min on 16 vCPUs (Intel Xeon).", "UppASD, classical Heisenberg Monte Carlo temperature scan with the model's ground state and spin waves (2 spins and 336 couplings per cell, supercells of some thousands of spins): 2.9 min on 2 vCPUs (AMD EPYC).", "Together these used 3.1 vCPU-hours."]}}